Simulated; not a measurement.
{"formula": "W3Mo", "space_group": "Cm", "property": "Bader charges", "method": {"name": "r²SCAN, with Bader's analysis of the density", "program": "our DFT code", "known_error": "In our tests on over 100 crystals, our DFT code's and VASP's mean charges of an element differed by 0.01 e in the median, and by about 0.3 e at most, in perchlorates, where our DFT code's match a calculation with all the electrons."}, "notes": ["Sites are numbered by element in the order of the structure's list, and are given only where an element's atoms differ by 0.05 e or more.", "A Bader charge is not an oxidation state: in a salt it's usually smaller, and in an alloy it also counts how the atoms share the space.", "Our own script averages the atoms' charges, and gives any maximum of the density on a bond between two like atoms of a non-metal or metalloid to those atoms.", "Electrons between the atoms, as in an electride, count as an atom's unless the density has a maximum there.", "The values leave out spin–orbit coupling."], "values": {"mean_charges_e": {"W": -0.05, "Mo": 0.14}, "charges_of_unlike_sites_e": {"W1": -0.02, "W2": -0.02, "W3": -0.04, "W4": -0.06, "W5": -0.04, "W6": -0.09, "W7": -0.02, "W8": -0.06}, "mean_basin_volumes_Å3": {"W": 16.2, "Mo": 14.8}}, "structure": {"cell": {"a": 8.951, "b": 8.95, "c": 6.329, "beta": 90}, "sites": [["W", "2a", 0, 0, 0], ["W", "2a", 0.0001, 0, 0.5004], ["W", "2a", 0.2504, 0, 0.2504], ["W", "2a", 0.5004, 0, 0], ["W", "4b", 0.0003, 0.2502, 0.2504], ["W", "4b", 0.0003, 0.2502, 0.75], ["W", "4b", 0.2502, 0.2502, 0], ["W", "4b", 0.2503, 0.2502, 0.5004], ["Mo", "2a", 0.2504, 0, 0.7501], ["Mo", "2a", 0.5003, 0, 0.5004], ["Mo", "2a", 0.7501, 0, 0.2504], ["Mo", "2a", 0.7501, 0, 0.7501]], "relaxed_in": "r²SCAN", "starting_structure": "a calculated one from the Alexandria database"}, "ground_state": {"method": "r²SCAN", "program": "our DFT code", "energy_above_hull_meV_per_atom": 4, "magnetic_order": "none"}, "run_times": {"this_property": ["Our DFT code, r²SCAN single point with Bader charges (16 atoms, 360 k-points): 49 s on 16 vCPUs (AMD EPYC)."]}}